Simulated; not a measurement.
{"formula": "Tl5Te2Br", "space_group": "I4/mcm", "property": "a calculation that gave no result", "of": {"calculation": "the electrons' response", "settings": {"functional": "hse06"}}, "method": {"name": "the electrons' response in HSE06, for the crystal as relaxed in r²SCAN+rVV10", "program": "dft"}, "notes": ["The remaining notes are on the crystal's structure and ground state.", "The ground state's two gaps alone don't show whether spin–orbit coupling has inverted the bands.", "With spin–orbit coupling a gap in r²SCAN+rVV10 is usually too narrow, unless the bands are inverted, so it needn't be nearer the real one than the gap without."], "caution": "The crystal's structure or ground state is in some doubt; see the notes after the results.", "structure": {"cell": {"a": 9.011, "c": 12.923}, "sites": [["Tl", "4c", 0, 0, 0], ["Tl", "16l", 0.1474, 0.6474, 0.1542], ["Te", "8h", 0.3437, 0.8437, 0], ["Br", "4a", 0, 0, 0.25]], "relaxed_in": "r²SCAN+rVV10", "starting_structure": "a calculated one from the Materials Project"}, "ground_state": {"method": "r²SCAN+rVV10", "program": "dft", "energy_above_hull_meV_per_atom": 0, "magnetic_order": "none"}, "notes_on_the_results": {"notes": ["The hybrid's run starts from a semilocal one with whole bands filled, and that did not reach self-consistency, as can happen where it has no gap.", "The remaining notes are on the crystal's structure and ground state.", "In r²SCAN+rVV10, a gap as narrow as this crystal's is often half the real one, or less."]}, "run_times": {"this_calculation": ["HSE06 single point (16 atoms, 16 k-points): 27 s on 16 vCPUs (AMD EPYC).", "HSE06 DFPT permittivity and Born charges with their ground state, with its SCF unconverged, 2 runs (16 atoms, 16 k-points): 18 to 24 s each on 32 vCPUs.", "Together these used 30 vCPU-minutes."]}}